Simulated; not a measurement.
{"property": "XPS core-level shifts at a defect", "host": "zinc-blende InP", "formula": "InP", "space_group": "F-43m", "defect": "In on a site of P", "symbol": "In_P(-2)", "charge": -2, "series": ["Core-level shifts of the host's atoms around native defects in zinc-blende InP"], "method": "Every value is calculated by DFT, and not measured, in the plane-wave PAW program VASP 6.6.1. The cell has 216 sites, on a lattice from r²SCAN in our DFT code, with one mean-value k-point, a cutoff of 320 eV and the PAW files In and P_GW. The In that gets a hole has In_d instead, whose d shell is in the valence, both with the hole and without, but not in the relaxation or the table of atoms. The start is the lowest state of this charge in an earlier search of many sites, shapes and spins, in r²SCAN and HSE06. Its relaxation is in the meta-GGA r²SCAN, as a closed shell. That state's bonds, charges and core levels are used to choose at most three atoms, within 5.5 Å of the defect. On that structure, r²SCAN, the screened hybrid HSE06 and the GGA PBEsol give each one's binding energy as the difference of two total energies (ΔSCF), without and with a whole core hole. Its electron leaves the cell, the valence electrons relax, and the atoms and the other core electrons are held. The hole has no spin, and there is no spin–orbit coupling. Such an energy holds a constant of the PAW file, so only its shift is given, from a reference in the same supercell. Our own code aligns each cell with the perfect one by its far atoms' core levels, and takes out the potential of a charged defect's images, as Kumagai and Oba's point charges (Phys. Rev. B 89, 195205) in the crystal's calculated static permittivity. Bader charges are from critic2, with the smooth valence density summed in the whole density's basins, so they can differ from all-electron ones. The warm-ups start from neutral atoms' density, which in a charged cell draws a harmless warning from VASP's mixer (BRMIX).", "definitions": "A positive shift is to a higher binding energy. It's that between two peaks of one sample, with one Fermi level, in the limit of few defects. A defect that moves the Fermi level also moves all the peaks together, which isn't counted. A charged defect's own potential is counted, with no screening by free carriers or by a nearby defect of the other sign. The initial-state part is from the Kohn–Sham core level in the ground state, and the screening part is the rest, which is negative where the electrons screen the hole better than at the reference. The final state is the one that an SCF with a closed shell reached, and there are no satellites, widths or intensities. Few atoms lie beside a dilute defect, so a shift doesn't show that its peak could be seen. A small v is a vacancy.", "lab_check": "This method missed its lab check, whose mark was a mean miss of 25%. On 36 shifts of a host's atom with one or two known bonds changed, r²SCAN's mean miss was 0.63 eV, or 56% of the measured shifts' mean size (59% in HSE06 and 52% in PBEsol). Of the 34 that were measured at 0.3 eV or more, it gave 33 the right sign and 1 almost no shift, but it gave the smaller shift of Si–H in silicon the wrong sign. All are lines of O, C, Si, Ge or As, so no metal's line was checked, and none was measured at a lone defect in a bulk crystal. They are of the same bond at a surface, at an interface or in a film, where its strain, screening and charge differ. Our shift was too large in 13 of the 14 where our defect was charged (mostly O–H), and too small in 15 of the 22 where it was neutral. On 6 shifts between two forms of a guest, mostly in heavily doped or implanted samples, r²SCAN's mean miss was 2.55 eV (89%), with every sign right. Most of that miss is from two shifts in SiO₂ between forms of opposite charge, which it made about 2.5 times too large.", "known_error": "In our tests in r²SCAN, a cell about twice as large moved 35 shifts at 16 charged defects by a mean 0.02 eV (1.5% of their mean size) and at most 0.08, and 12 shifts at 6 neutral ones by a mean 0.04 eV (6%) and at most 0.15, at a deep defect in silicon. A cutoff of 600 eV with harder PAW files for the light elements moved 20 shifts by a mean 0.01 eV (0.7%). Like atoms' core levels in the perfect cells differ by up to 0.04 eV, and mostly by under 0.01, so a shift of under 0.1 eV means little. Searching 47 defects again, with three times the random moves, found a state that was over 0.1 eV lower at 5 of their 154 stable charges (3%), all in oxides.", "notes": ["With one k-point, atoms that should be alike beside a deep defect in silicon can differ in their places and shifts, and the most shifted of them is the one given. This host's narrow gap probably gives it the same error.", "In our tests on a few gas molecules, the frozen core of this PAW file for P made P 2p shifts about 8% larger than all-electron ΔSCF's in PySCF."], "lines": [{"line": "In 3d", "atom": "In1", "which": "part of the defect itself, on no site of In's own or sharing one", "neighbours_in_r²SCAN": "4 In at 2.61 to 2.62 Å", "Bader_charge_in_r²SCAN_e": -0.15, "against": "the line of In in the perfect crystal", "shift_eV": {"r²SCAN": -2.12, "HSE06": -2.2, "PBEsol": -1.86}, "agreement_between_methods": "The three methods agree on the sign. They span 0.34 eV, or 17% of their mean size.", "parts_in_r²SCAN_eV": {"initial_state": -1.66, "screening": -0.46}, "alignment_and_images_included_in_r²SCAN_eV": -0.33, "reference_sites_in_r²SCAN": [{"neighbours": "4 P at 2.56 Å", "Bader_charge_e": 0.82}]}, {"line": "P 2p", "atom": "P13", "which": "of the P at and around the defect, the one with the largest initial-state shift, which is on or near a site of its own, 4.3 Å from the nearest part of the defect", "neighbours_in_r²SCAN": "4 In at 2.52 to 2.59 Å", "Bader_charge_in_r²SCAN_e": -0.83, "against": "the line of P in the perfect crystal", "shift_eV": {"r²SCAN": -0.57, "HSE06": -0.59, "PBEsol": -0.54}, "agreement_between_methods": "The three methods agree on the sign. They span 0.05 eV, or 9% of their mean size.", "parts_in_r²SCAN_eV": {"initial_state": -0.55, "screening": -0.02}, "alignment_and_images_included_in_r²SCAN_eV": -0.31, "reference_sites_in_r²SCAN": [{"neighbours": "4 In at 2.56 Å", "Bader_charge_e": -0.82}]}], "structure_in_r²SCAN": {"shape": "One In lies on a 4-fold site of P, with 4 In at 2.61 to 2.62 Å.", "largest_force_eV_per_Å": 0.02, "triplet_above_the_closed_shell_at_this_structure_and_k_point_eV": 1.03, "primitive_cell_Å": ["2.9534 -2.9534 0.0000", "-2.9534 0.0000 -2.9533", "2.9534 2.9534 0.0000"], "supercell_matrix": [[-3, -6, -3], [-3, 0, 3], [-3, 0, -3]], "nearest_image_Å": 17.7}, "run_times": ["r²SCAN relaxation in VASP, with core levels and a triplet's single point (216 atoms): 1,058 s on 16 vCPUs (AMD EPYC).", "r²SCAN relaxation of the perfect cell in VASP, with core levels (216 atoms): 286 s on 16 vCPUs (Intel Xeon).", "r²SCAN single point in VASP, and its Bader charges in critic2, 2 runs (216 atoms): 290 to 446 s each on 16 vCPUs (AMD EPYC).", "r²SCAN single points without a core hole and with each, in VASP, from a semilocal warm-up, 4 runs (216 atoms): 763 to 1,515 s each on 16 vCPUs (AMD EPYC).", "HSE06 single point without a core hole, in VASP, from a semilocal warm-up, 4 runs (216 atoms): 1,551 to 2,700 s each on 16 vCPUs (AMD EPYC).", "HSE06 single point with a core hole, in VASP, from a semilocal warm-up, 4 runs (216 atoms): 1,535 to 2,894 s each on 16 vCPUs (AMD EPYC, Intel Xeon).", "PBEsol single points without a core hole and with each, in VASP, from a semilocal warm-up, 4 runs (216 atoms): 291 to 674 s each on 16 vCPUs (AMD EPYC).", "PBEsol single point without a core hole, in VASP, from a semilocal warm-up (216 atoms): 126 s on 16 vCPUs (Intel Xeon)."]}